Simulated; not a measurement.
{"formula": "CrCoAs", "space_group": "P-62m", "property": "Bader charges", "method": {"name": "r²SCAN, with Bader's analysis of the density", "program": "our DFT code", "known_error": "In our tests on over 100 crystals, our DFT code's and VASP's mean charges of an element differed by 0.01 e in the median, and by about 0.3 e at most, in perchlorates, where our DFT code's match a calculation with all the electrons."}, "notes": ["Sites are numbered by element in the order of the structure's list, and are given only where an element's atoms differ by 0.05 e or more.", "A Bader charge is not an oxidation state: in a salt it's usually smaller, and in an alloy it also counts how the atoms share the space.", "Our own script averages the atoms' charges, and gives any maximum of the density on a bond between two like atoms of a non-metal or metalloid to those atoms.", "Electrons between the atoms, as in an electride, count as an atom's unless the density has a maximum there.", "The remaining notes are on the crystal's structure and ground state.", "r²SCAN puts the magnetic metals Cr, Fe and Co too low in energy beside many of their compounds, so one that has been made can seem unstable, most of all where that element is among its competing phases.", "r²SCAN can give a metal moments that are too large, or that the real one lacks, and can choose the wrong order.", "r²SCAN's large moments on Cr made several metals' volumes over 5% too large in our tests."], "caution": "The crystal's structure or ground state is in some doubt; see the notes after the results.", "structure": {"cell": {"a": 6.285, "c": 3.498}, "sites": [["Cr", "3f", 0.402, 0, 0], ["Co", "3g", 0.751, 0, 0.5], ["As", "1a", 0, 0, 0], ["As", "2d", "1/3", "2/3", 0.5]], "relaxed_in": "r²SCAN", "starting_structure": "a calculated one from the Materials Project"}, "values": {"mean_charges_e": {"Cr": 0.94, "Co": -0.02, "As": -0.92}, "charges_of_unlike_sites_e": {"As1": -0.73, "As2": -1.01}, "mean_basin_volumes_Å3": {"Cr": 10.7, "Co": 11.9, "As": 17.3}}, "ground_state": {"method": "r²SCAN", "program": "our DFT code", "energy_above_hull_meV_per_atom": 47, "magnetic_order": "ferromagnetic"}, "notes_on_the_results": {"notes": ["The remaining notes are on the crystal's structure and ground state.", "Another structure of this formula, one built by analogy with a form of MnCoAs, in space group Pnma, lies 12 meV per atom below the crystal."]}, "run_times": {"this_property": ["Our DFT code, r²SCAN single point with Bader charges (9 atoms, 1,024 k-points, spin-polarised): 2.2 min on 4 vCPUs (AMD EPYC)."]}}